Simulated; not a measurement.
{"material": "amorphous Zr₀.₈Al₀.₂O₁.₃₈N₀.₃₅ on Ge", "family": "amorphous insulators on silicon, germanium and other cubic channels", "design": {"channel": "Ge", "host": "Zr", "guest": "Al", "share": 0.2, "nitrogen": 0.2}, "what": "one periodic stack of amorphous Zr₀.₈Al₀.₂O₁.₃₈N₀.₃₅ and Ge(001), with two interfaces", "formula": "Al10Zr40Ge88N20O81", "method": "A stack is periodic, with two abrupt interfaces on Ge(001), and has no native oxide, interlayer, hydrogen or fixed charge. The insulator has just enough extra anions to take the electrons of the faces' cut bonds. The insulator was melted and quenched between the faces by the learned potential PET-MAD, with every mass set to 25 u, under restraints that keep the channel whole, its back bonds free of anions, the anions apart and the film unpolarised. Then r²SCAN relaxed it for up to about eight steps at one k-point, with the channel's inner planes held, and lined up the two sides by the potentials at their atoms. The insulator's edges are medians over 6 cells of the glass alone, which PET-MAD quenched and r²SCAN relaxed. They are from PBE0 with 1/ε∞ of exact exchange, in one snapshot of PET-MAD's zero-point and 300 K vibrations. The channel's edges are HSE06's at r²SCAN's lattice, with the valence edge raised as spin–orbit coupling raises r²SCAN's. The code is our DFT code, but for the channel's lattice and spin–orbit shift and the glass's ε∞, which are VASP's.", "check_against_measurements": {"summary": "This method failed its check, against internal photoemission from one group on 12 channels and photoemission from seven groups on silicon. Between channels, a change in the insulator's conduction edge over the channel's valence edge was 0.68 eV off (root mean square), where 0.5 was allowed and predicting no change gives 0.70. A change of insulator was 0.69 eV off for electrons, against 0.64, and 0.87 for holes, against 0.92. Without silica, both were about twice as far off as predicting no change. Against internal photoemission, the conduction edges of insulators other than silica lay 0.5 eV too low on silicon, on average, and 0.5 eV too high on germanium. Barriers for holes were 0.7 eV too high on average, and Al₂O₃'s and HfO₂'s on silicon 0.9 to 2.3 eV too high. Nine of the alloy channels weren't compared, SiGe among them. The channel's gap, which the barrier for electrons subtracts, is unchecked, as are the density, the permittivity and the bonds.", "properties": {}}, "caveats": ["The potential feels no long-range field, and it sets where the ions near the interface end up, and so the interface's dipole. Melting eight pairs again in r²SCAN moved their mean barriers by up to 0.7 eV, and the standard errors leave that out.", "A stack has a gap if r²SCAN gives it over 0.3 eV at its one k-point. The others are averaged in, and the mean is unsound if they are the majority.", "By our own rule, a cell is partly crystallised if its cations' strongest Bragg peak is over half a perfect crystal's. Glassy ones have 0.15 to 0.4 of it, and some lie between.", "The hybrid's gaps of these glasses can miss those of real films by about 2 eV either way. Silica's is 9.9 eV against a measured 8.9 (Afanas'ev and Stesmans, 2000)."], "this_stack": {"electron_barrier_ev": 1.801, "hole_barrier_ev": 1.999, "r2scan_gap_at_one_k_point_ev": 0.716}, "mean_of_all_stacks": {"electron_barrier_ev": 1.88, "hole_barrier_ev": 1.919, "percent_with_a_gap": 80.0}, "partly_crystallised": false, "strongest_bragg_peak_of_the_cations": 0.256, "mean_atom_of_the_channel_faces": {"bonds_to_insulator_anions": 2.0, "bonds_to_insulator_cations": 0.062, "bonds_along_the_face": 0.0, "share_with_under_four_bonds": 0.0}, "largest_force_left_ev_angstrom": 0.06, "quench_ps": 13.8, "structure_from_learned_potential": {"lattice_angstrom": [[11.361, 0.0, 0.0], [0.0, 11.361, 0.0], [0.0, 0.0, 31.678]], "sites_fractional": [["Ge", 0.9738, 0.9616, 0.4502], ["Ge", 0.2774, 0.2393, 0.4492], ["Ge", 0.0722, 0.5635, 0.4456], ["Ge", 0.2582, 0.7696, 0.4385], ["Ge", 0.4862, 0.967, 0.4529], ["Ge", 0.7598, 0.2708, 0.4585], ["Ge", 0.4519, 0.4763, 0.464], ["Ge", 0.7694, 0.7454, 0.4487], ["Ge", 0.133, 0.3708, 0.4107], ["Ge", 0.3914, 0.1151, 0.4028], ["Ge", 0.1175, 0.8838, 0.397], ["Ge", 0.3821, 0.6196, 0.4055], ["Ge", 0.6164, 0.3829, 0.4129], ["Ge", 0.8722, 0.1271, 0.4118], ["Ge", 0.6255, 0.8598, 0.4064], ["Ge", 0.8911, 0.6215, 0.4003], ["Ge", 0.9988, 0.2507, 0.3634], ["Ge", 0.2538, 0.0046, 0.3576], ["Ge", 0.0004, 0.752, 0.3548], ["Ge", 0.2498, 0.4968, 0.3607], ["Ge", 0.5075, 0.255, 0.3611], ["Ge", 0.7479, 0.0009, 0.363], ["Ge", 0.5016, 0.745, 0.359], ["Ge", 0.7483, 0.4964, 0.3616], ["Ge", 0.125, 0.125, 0.3138], ["Ge", 0.375, 0.375, 0.3138], ["Ge", 0.125, 0.625, 0.3138], ["Ge", 0.375, 0.875, 0.3138], ["Ge", 0.625, 0.125, 0.3138], ["Ge", 0.875, 0.375, 0.3138], ["Ge", 0.625, 0.625, 0.3138], ["Ge", 0.875, 0.875, 0.3138], ["Ge", 0.0, 0.0, 0.269], ["Ge", 0.25, 0.25, 0.269], ["Ge", 0.0, 0.5, 0.269], ["Ge", 0.25, 0.75, 0.269], ["Ge", 0.5, 0.0, 0.269], ["Ge", 0.75, 0.25, 0.269], ["Ge", 0.5, 0.5, 0.269], ["Ge", 0.75, 0.75, 0.269], ["Ge", 0.125, 0.375, 0.2241], ["Ge", 0.375, 0.125, 0.2241], ["Ge", 0.125, 0.875, 0.2241], ["Ge", 0.375, 0.625, 0.2241], ["Ge", 0.625, 0.375, 0.2241], ["Ge", 0.875, 0.125, 0.2241], ["Ge", 0.625, 0.875, 0.2241], ["Ge", 0.875, 0.625, 0.2241], ["Ge", 0.0, 0.25, 0.1793], ["Ge", 0.25, 0.0, 0.1793], ["Ge", 0.0, 0.75, 0.1793], ["Ge", 0.25, 0.5, 0.1793], ["Ge", 0.5, 0.25, 0.1793], ["Ge", 0.75, 0.0, 0.1793], ["Ge", 0.5, 0.75, 0.1793], ["Ge", 0.75, 0.5, 0.1793], ["Ge", 0.125, 0.125, 0.1345], ["Ge", 0.375, 0.375, 0.1345], ["Ge", 0.125, 0.625, 0.1345], ["Ge", 0.375, 0.875, 0.1345], ["Ge", 0.625, 0.125, 0.1345], ["Ge", 0.875, 0.375, 0.1345], ["Ge", 0.625, 0.625, 0.1345], ["Ge", 0.875, 0.875, 0.1345], ["Ge", 0.9984, 0.9988, 0.09], ["Ge", 0.2626, 0.2419, 0.0893], ["Ge", 0.9984, 0.4997, 0.0887], ["Ge", 0.2532, 0.7475, 0.0891], ["Ge", 0.5046, 0.9942, 0.0877], ["Ge", 0.7422, 0.2596, 0.0904], ["Ge", 0.4956, 0.5008, 0.0863], ["Ge", 0.7602, 0.74, 0.0886], ["Ge", 0.1416, 0.3801, 0.0502], ["Ge", 0.3797, 0.1124, 0.0398], ["Ge", 0.1186, 0.8644, 0.0467], ["Ge", 0.3831, 0.6396, 0.0392], ["Ge", 0.6141, 0.366, 0.0401], ["Ge", 0.8712, 0.1346, 0.0503], ["Ge", 0.6424, 0.8694, 0.0451], ["Ge", 0.8723, 0.6137, 0.0385], ["Ge", 0.0226, 0.2425, 0.0116], ["Ge", 0.2249, 0.9994, 0.0014], ["Ge", 0.0273, 0.7209, 0.9974], ["Ge", 0.2418, 0.511, 0.9994], ["Ge", 0.5328, 0.1961, 0.9919], ["Ge", 0.7638, 0.0066, 0.0036], ["Ge", 0.5299, 0.7603, 0.9924], ["Ge", 0.7089, 0.5173, 0.9951], ["Zr", 0.5644, 0.0254, 0.9099], ["Al", 0.17, 0.3256, 0.8377], ["O", 0.214, 0.4793, 0.5501], ["O", 0.5764, 0.036, 0.5995], ["N", 0.6041, 0.6264, 0.9732], ["N", 0.1626, 0.703, 0.8824], ["N", 0.5248, 0.897, 0.6897], ["Zr", 0.2387, 0.5161, 0.8928], ["O", 0.8414, 0.3962, 0.4758], ["O", 0.374, 0.1433, 0.6299], ["O", 0.6763, 0.47, 0.5449], ["O", 0.3905, 0.8134, 0.8592], ["Zr", 0.8976, 0.9191, 0.6454], ["O", 0.1123, 0.115, 0.9917], ["O", 0.4241, 0.3993, 0.6144], ["Zr", 0.283, 0.3086, 0.7388], ["Al", 0.375, 0.3075, 0.9232], ["N", 0.5101, 0.205, 0.9354], ["O", 0.8323, 0.2525, 0.9121], ["Zr", 0.3181, 0.0616, 0.8098], ["Zr", 0.9518, 0.6218, 0.6079], ["Zr", 0.3903, 0.8233, 0.7253], ["O", 0.222, 0.4172, 0.7933], ["O", 0.726, 0.6394, 0.7211], ["O", 0.1729, 0.7875, 0.5517], ["Zr", 0.2037, 0.1365, 0.6201], ["Zr", 0.2273, 0.9801, 0.5156], ["O", 0.3785, 0.8729, 0.6184], ["N", 0.3107, 0.3544, 0.8704], ["O", 0.2762, 0.1994, 0.9392], ["O", 0.8058, 0.5848, 0.6342], ["Al", 0.129, 0.1817, 0.9384], ["Zr", 0.2086, 0.84, 0.6174], ["Zr", 0.5733, 0.6599, 0.544], ["N", 0.0449, 0.1002, 0.9019], ["O", 0.9749, 0.5957, 0.4882], ["O", 0.2436, 0.1352, 0.4897], ["O", 0.2883, 0.6531, 0.6073], ["Zr", 0.4202, 0.4104, 0.821], ["O", 0.5492, 0.7523, 0.759], ["Zr", 0.0518, 0.3866, 0.6829], ["N", 0.1738, 0.6759, 0.4765], ["O", 0.1113, 0.256, 0.7263], ["N", 0.0708, 0.259, 0.6353], ["N", 0.9182, 0.0227, 0.8373], ["Zr", 0.9328, 0.4042, 0.9109], ["Zr", 0.3152, 0.7977, 0.9153], ["O", 0.2292, 0.8269, 0.6921], ["O", 0.0656, 0.4965, 0.6301], ["O", 0.5111, 0.2651, 0.5554], ["O", 0.6704, 0.7546, 0.8345], ["O", 0.7746, 0.2468, 0.8137], ["O", 0.5948, 0.6132, 0.8821], ["Zr", 0.5181, 0.2318, 0.6211], ["Zr", 0.6766, 0.0037, 0.5509], ["O", 0.7789, 0.4397, 0.8682], ["O", 0.3686, 0.5719, 0.8458], ["Zr", 0.2877, 0.6443, 0.5406], ["Zr", 0.4203, 0.5652, 0.6415], ["O", 0.6493, 0.8373, 0.5648], ["N", 0.4011, 0.9853, 0.7615], ["N", 0.4448, 0.529, 0.5208], ["Zr", 0.8312, 0.5258, 0.5182], ["O", 0.3417, 0.8898, 0.4696], ["O", 0.9379, 0.5252, 0.7128], ["O", 0.5734, 0.5383, 0.7986], ["N", 0.8789, 0.8429, 0.4724], ["O", 0.029, 0.3028, 0.9587], ["O", 0.6078, 0.1867, 0.7557], ["O", 0.3338, 0.7216, 0.7827], ["O", 0.4609, 0.0548, 0.855], ["O", 0.3925, 0.2261, 0.7967], ["O", 0.9969, 0.7872, 0.9496], ["O", 0.8236, 0.8117, 0.7703], ["Zr", 0.5432, 0.5751, 0.7334], ["Al", 0.0055, 0.7127, 0.9016], ["Zr", 0.7906, 0.8857, 0.832], ["O", 0.7072, 0.2607, 0.5963], ["Zr", 0.6526, 0.3208, 0.9029], ["O", 0.229, 0.2557, 0.5699], ["O", 0.1314, 0.0098, 0.7472], ["N", 0.5774, 0.3358, 0.8411], ["O", 0.7152, 0.9412, 0.8922], ["Al", 0.8347, 0.1121, 0.8009], ["O", 0.5603, 0.001, 0.5], ["O", 0.2775, 0.4353, 0.9516], ["O", 0.4879, 0.8516, 0.9465], ["O", 0.7303, 0.3835, 0.7398], ["O", 0.0189, 0.788, 0.621], ["O", 0.7055, 0.6617, 0.4937], ["O", 0.6344, 0.0706, 0.9784], ["Zr", 0.5098, 0.0797, 0.7177], ["Zr", 0.9181, 0.6579, 0.7583], ["N", 0.3952, 0.6391, 0.702], ["O", 0.8304, 0.5684, 0.805], ["O", 0.7525, 0.4309, 0.9512], ["O", 0.2509, 0.9247, 0.9536], ["O", 0.9603, 0.2491, 0.5619], ["O", 0.8963, 0.6996, 0.5527], ["O", 0.9404, 0.4799, 0.5644], ["Zr", 0.7212, 0.4097, 0.8032], ["O", 0.3725, 0.6376, 0.9293], ["Zr", 0.6933, 0.8408, 0.72], ["O", 0.502, 0.4208, 0.9246], ["O", 0.9114, 0.5868, 0.9105], ["O", 0.1837, 0.9437, 0.8353], ["Zr", 0.0813, 0.3666, 0.5805], ["O", 0.7021, 0.0243, 0.8057], ["O", 0.9633, 0.863, 0.7001], ["O", 0.6147, 0.1896, 0.6727], ["O", 0.5808, 0.495, 0.6771], ["O", 0.8338, 0.0267, 0.5865], ["O", 0.6654, 0.1474, 0.8803], ["N", 0.094, 0.6716, 0.7772], ["O", 0.8593, 0.001, 0.9611], ["O", 0.8482, 0.3232, 0.6698], ["N", 0.2132, 0.4507, 0.7029], ["Al", 0.6577, 0.3152, 0.5472], ["Zr", 0.5817, 0.1626, 0.8187], ["Zr", 0.502, 0.6978, 0.8266], ["Zr", 0.7643, 0.1897, 0.7105], ["O", 0.9006, 0.7628, 0.8629], ["Zr", 0.7737, 0.622, 0.866], ["Zr", 0.8715, 0.1985, 0.6119], ["O", 0.7407, 0.8436, 0.656], ["O", 0.4066, 0.454, 0.755], ["O", 0.5384, 0.6691, 0.6098], ["O", 0.7067, 0.0146, 0.7218], ["Zr", 0.8667, 0.0795, 0.9038], ["Al", 0.074, 0.0584, 0.8482], ["O", 0.1322, 0.61, 0.9781], ["Zr", 0.7657, 0.4891, 0.6847], ["Zr", 0.5492, 0.8629, 0.6242], ["O", 0.7121, 0.2153, 0.5087], ["O", 0.2071, 0.9996, 0.5784], ["Zr", 0.3596, 0.3638, 0.5454], ["O", 0.4311, 0.7509, 0.5351], ["O", 0.3826, 0.2014, 0.7074], ["N", 0.0798, 0.4183, 0.8753], ["Zr", 0.1937, 0.7654, 0.8211], ["N", 0.1427, 0.1756, 0.8131], ["O", 0.1194, 0.9904, 0.6515], ["O", 0.8688, 0.0907, 0.6658], ["Al", 0.1084, 0.9221, 0.7036], ["Zr", 0.0166, 0.7665, 0.5126], ["N", 0.0687, 0.9457, 0.4966], ["Al", 0.0659, 0.1426, 0.7604], ["O", 0.9085, 0.1479, 0.754], ["Zr", 0.2461, 0.5698, 0.7478], ["Al", 0.5167, 0.573, 0.9273], ["N", 0.3631, 0.3466, 0.4783]]}, "structure_after_r2scan": {"lattice_angstrom": [[11.361, 0.0, 0.0], [0.0, 11.361, 0.0], [0.0, 0.0, 31.678]], "sites_fractional": [["Ge", 0.9722, 0.9652, 0.4478], ["Ge", 0.2765, 0.2441, 0.448], ["Ge", 0.0673, 0.5664, 0.4438], ["Ge", 0.254, 0.7716, 0.4368], ["Ge", 0.4816, 0.9703, 0.4504], ["Ge", 0.7593, 0.2741, 0.4576], ["Ge", 0.4493, 0.4802, 0.4629], ["Ge", 0.7685, 0.7498, 0.4469], ["Ge", 0.1311, 0.3717, 0.4106], ["Ge", 0.3884, 0.1191, 0.4018], ["Ge", 0.1147, 0.8864, 0.3961], ["Ge", 0.3792, 0.6222, 0.4051], ["Ge", 0.6147, 0.3831, 0.4132], ["Ge", 0.8708, 0.1307, 0.4114], ["Ge", 0.6223, 0.8614, 0.4056], ["Ge", 0.8887, 0.6243, 0.3989], ["Ge", 0.9983, 0.2519, 0.3625], ["Ge", 0.2537, 0.005, 0.3568], ["Ge", 0.0003, 0.7526, 0.354], ["Ge", 0.2489, 0.4971, 0.3603], ["Ge", 0.5076, 0.2559, 0.36], ["Ge", 0.7476, 0.0018, 0.3625], ["Ge", 0.5007, 0.7445, 0.3582], ["Ge", 0.7475, 0.4953, 0.361], ["Ge", 0.125, 0.125, 0.3138], ["Ge", 0.375, 0.375, 0.3138], ["Ge", 0.125, 0.625, 0.3138], ["Ge", 0.375, 0.875, 0.3138], ["Ge", 0.625, 0.125, 0.3138], ["Ge", 0.875, 0.375, 0.3138], ["Ge", 0.625, 0.625, 0.3138], ["Ge", 0.875, 0.875, 0.3138], ["Ge", 0.0, 0.0, 0.269], ["Ge", 0.25, 0.25, 0.269], ["Ge", 0.0, 0.5, 0.269], ["Ge", 0.25, 0.75, 0.269], ["Ge", 0.5, 0.0, 0.269], ["Ge", 0.75, 0.25, 0.269], ["Ge", 0.5, 0.5, 0.269], ["Ge", 0.75, 0.75, 0.269], ["Ge", 0.125, 0.375, 0.2241], ["Ge", 0.375, 0.125, 0.2241], ["Ge", 0.125, 0.875, 0.2241], ["Ge", 0.375, 0.625, 0.2241], ["Ge", 0.625, 0.375, 0.2241], ["Ge", 0.875, 0.125, 0.2241], ["Ge", 0.625, 0.875, 0.2241], ["Ge", 0.875, 0.625, 0.2241], ["Ge", 0.0, 0.25, 0.1793], ["Ge", 0.25, 0.0, 0.1793], ["Ge", 0.0, 0.75, 0.1793], ["Ge", 0.25, 0.5, 0.1793], ["Ge", 0.5, 0.25, 0.1793], ["Ge", 0.75, 0.0, 0.1793], ["Ge", 0.5, 0.75, 0.1793], ["Ge", 0.75, 0.5, 0.1793], ["Ge", 0.125, 0.125, 0.1345], ["Ge", 0.375, 0.375, 0.1345], ["Ge", 0.125, 0.625, 0.1345], ["Ge", 0.375, 0.875, 0.1345], ["Ge", 0.625, 0.125, 0.1345], ["Ge", 0.875, 0.375, 0.1345], ["Ge", 0.625, 0.625, 0.1345], ["Ge", 0.875, 0.875, 0.1345], ["Ge", 0.9967, 0.0004, 0.0904], ["Ge", 0.2605, 0.2438, 0.0893], ["Ge", 0.9965, 0.5007, 0.0889], ["Ge", 0.2508, 0.7493, 0.0892], ["Ge", 0.5032, 0.9961, 0.0878], ["Ge", 0.7407, 0.2611, 0.0906], ["Ge", 0.4941, 0.5016, 0.0862], ["Ge", 0.7573, 0.742, 0.0886], ["Ge", 0.139, 0.3811, 0.0497], ["Ge", 0.3766, 0.1138, 0.0397], ["Ge", 0.1158, 0.8668, 0.0466], ["Ge", 0.3804, 0.6419, 0.0388], ["Ge", 0.6121, 0.3676, 0.0396], ["Ge", 0.869, 0.1359, 0.0501], ["Ge", 0.6393, 0.8719, 0.0447], ["Ge", 0.8683, 0.6144, 0.0383], ["Ge", 0.0197, 0.2434, 0.0117], ["Ge", 0.2207, 0.0026, 0.0016], ["Ge", 0.0219, 0.7237, 0.9982], ["Ge", 0.2374, 0.5149, 0.9996], ["Ge", 0.5254, 0.199, 0.9911], ["Ge", 0.7572, 0.0126, 0.0035], ["Ge", 0.5275, 0.7615, 0.9922], ["Ge", 0.7042, 0.5188, 0.9945], ["Zr", 0.5595, 0.0278, 0.9088], ["Al", 0.1625, 0.3257, 0.8376], ["O", 0.212, 0.4841, 0.549], ["O", 0.5732, 0.044, 0.597], ["N", 0.6013, 0.6286, 0.9718], ["N", 0.1541, 0.7052, 0.8834], ["N", 0.5186, 0.8975, 0.6879], ["Zr", 0.2297, 0.5189, 0.893], ["O", 0.84, 0.4007, 0.4742], ["O", 0.3706, 0.149, 0.6288], ["O", 0.6756, 0.4734, 0.5427], ["O", 0.3777, 0.8159, 0.8595], ["Zr", 0.893, 0.9162, 0.6428], ["O", 0.1055, 0.1151, 0.9914], ["O", 0.4208, 0.4054, 0.6126], ["Zr", 0.2759, 0.3082, 0.7392], ["Al", 0.3673, 0.3113, 0.9233], ["N", 0.5031, 0.209, 0.9346], ["O", 0.8271, 0.2563, 0.9086], ["Zr", 0.3144, 0.0595, 0.8093], ["Zr", 0.9501, 0.6229, 0.606], ["Zr", 0.3862, 0.8208, 0.7235], ["O", 0.2176, 0.4146, 0.7931], ["O", 0.7316, 0.6529, 0.7168], ["O", 0.1706, 0.7938, 0.5488], ["Zr", 0.1998, 0.1388, 0.6194], ["Zr", 0.2252, 0.9844, 0.5139], ["O", 0.3759, 0.8813, 0.6158], ["N", 0.3018, 0.3556, 0.8704], ["O", 0.2685, 0.2051, 0.9408], ["O", 0.8047, 0.5841, 0.6324], ["Al", 0.1219, 0.1831, 0.9383], ["Zr", 0.2076, 0.8436, 0.6153], ["Zr", 0.5693, 0.6704, 0.5416], ["N", 0.0413, 0.1011, 0.9008], ["O", 0.9667, 0.6047, 0.4849], ["O", 0.2422, 0.1393, 0.4883], ["O", 0.2864, 0.6615, 0.6046], ["Zr", 0.4092, 0.415, 0.8213], ["O", 0.5457, 0.7481, 0.7558], ["Zr", 0.0429, 0.3853, 0.6831], ["N", 0.1696, 0.6775, 0.4748], ["O", 0.1051, 0.2546, 0.7254], ["N", 0.0612, 0.2591, 0.6335], ["N", 0.9121, 0.0285, 0.8365], ["Zr", 0.9252, 0.4077, 0.9105], ["Zr", 0.3063, 0.7996, 0.9163], ["O", 0.2255, 0.826, 0.6899], ["O", 0.0588, 0.496, 0.6301], ["O", 0.5095, 0.2705, 0.5541], ["O", 0.6607, 0.7619, 0.833], ["O", 0.7693, 0.2585, 0.8091], ["O", 0.5832, 0.6224, 0.8818], ["Zr", 0.5154, 0.2348, 0.6199], ["Zr", 0.6714, 0.0131, 0.5476], ["O", 0.7664, 0.4487, 0.8686], ["O", 0.3532, 0.5766, 0.8458], ["Zr", 0.2846, 0.649, 0.5388], ["Zr", 0.4224, 0.5706, 0.6402], ["O", 0.6446, 0.8466, 0.561], ["N", 0.3981, 0.9841, 0.7609], ["N", 0.4423, 0.5353, 0.5191], ["Zr", 0.8276, 0.5311, 0.5165], ["O", 0.3366, 0.8942, 0.4662], ["O", 0.9302, 0.5223, 0.7141], ["O", 0.5575, 0.5455, 0.8007], ["N", 0.8767, 0.8484, 0.4706], ["O", 0.0202, 0.3024, 0.9586], ["O", 0.6045, 0.1874, 0.7536], ["O", 0.3312, 0.7224, 0.782], ["O", 0.4561, 0.0561, 0.8542], ["O", 0.3884, 0.2254, 0.7963], ["O", 0.9899, 0.7906, 0.9505], ["O", 0.8187, 0.816, 0.7696], ["Zr", 0.5414, 0.5687, 0.7336], ["Al", 0.9966, 0.7178, 0.9022], ["Zr", 0.7839, 0.8907, 0.8302], ["O", 0.7064, 0.2672, 0.5955], ["Zr", 0.6442, 0.3236, 0.9026], ["O", 0.226, 0.2604, 0.5693], ["O", 0.1257, 0.0095, 0.7452], ["N", 0.5686, 0.3395, 0.8404], ["O", 0.709, 0.9462, 0.8912], ["Al", 0.8288, 0.1203, 0.8008], ["O", 0.5538, 0.0081, 0.4973], ["O", 0.2696, 0.4385, 0.9516], ["O", 0.4822, 0.8526, 0.9469], ["O", 0.6845, 0.4312, 0.7412], ["O", 0.0159, 0.7901, 0.618], ["O", 0.7026, 0.6668, 0.4914], ["O", 0.6272, 0.0747, 0.9781], ["Zr", 0.5031, 0.0807, 0.7168], ["Zr", 0.9112, 0.6606, 0.7583], ["N", 0.3889, 0.6359, 0.701], ["O", 0.8205, 0.5778, 0.8057], ["O", 0.7467, 0.4296, 0.9511], ["O", 0.2457, 0.9306, 0.9533], ["O", 0.9551, 0.2568, 0.5593], ["O", 0.8916, 0.7031, 0.5508], ["O", 0.9453, 0.4878, 0.5609], ["Zr", 0.7085, 0.4202, 0.8043], ["O", 0.3644, 0.6399, 0.9302], ["Zr", 0.6868, 0.8341, 0.7183], ["O", 0.4948, 0.425, 0.9236], ["O", 0.9036, 0.5909, 0.9104], ["O", 0.1766, 0.9427, 0.8334], ["Zr", 0.0788, 0.3705, 0.5795], ["O", 0.6975, 0.0314, 0.8052], ["O", 0.9594, 0.8638, 0.6972], ["O", 0.6092, 0.1878, 0.671], ["O", 0.5777, 0.5094, 0.6725], ["O", 0.8306, 0.0331, 0.5831], ["O", 0.6577, 0.1521, 0.8788], ["N", 0.0906, 0.6744, 0.7759], ["O", 0.8508, 0.0076, 0.9605], ["O", 0.8401, 0.3237, 0.6741], ["N", 0.2043, 0.4494, 0.7027], ["Al", 0.6562, 0.3196, 0.5462], ["Zr", 0.5741, 0.1674, 0.817], ["Zr", 0.4932, 0.7027, 0.8263], ["Zr", 0.7634, 0.1728, 0.7074], ["O", 0.8908, 0.7702, 0.8639], ["Zr", 0.764, 0.6307, 0.8671], ["Zr", 0.8697, 0.1995, 0.6085], ["O", 0.7345, 0.8474, 0.6532], ["O", 0.3998, 0.4538, 0.7543], ["O", 0.5347, 0.68, 0.6065], ["O", 0.7028, 0.0102, 0.7201], ["Zr", 0.8633, 0.0828, 0.903], ["Al", 0.0691, 0.0584, 0.847], ["O", 0.1262, 0.6125, 0.9789], ["Zr", 0.7622, 0.4931, 0.6839], ["Zr", 0.5467, 0.8708, 0.6219], ["O", 0.7103, 0.2178, 0.5079], ["O", 0.2023, 0.0053, 0.5767], ["Zr", 0.3567, 0.3683, 0.5444], ["O", 0.4264, 0.7582, 0.5312], ["O", 0.3749, 0.2006, 0.7073], ["N", 0.0712, 0.4199, 0.8746], ["Zr", 0.1912, 0.7636, 0.8213], ["N", 0.1384, 0.1754, 0.8119], ["O", 0.1188, 0.9917, 0.6501], ["O", 0.8651, 0.0884, 0.6629], ["Al", 0.105, 0.9218, 0.7017], ["Zr", 0.0126, 0.7711, 0.5109], ["N", 0.0677, 0.9496, 0.4939], ["Al", 0.0607, 0.1409, 0.7595], ["O", 0.903, 0.1468, 0.7531], ["Zr", 0.2412, 0.5716, 0.7455], ["Al", 0.5086, 0.5769, 0.9271], ["N", 0.3607, 0.3513, 0.4773]]}, "definitions": "The barrier for holes is the channel's valence edge less the insulator's, and that for electrons is the insulator's conduction edge less the channel's. By our own rule, the glass's valence edge passes over one filled level for every 20 anions, which in oxides usually puts it 0.2 to 0.7 eV under the highest, and with nitrogen can put it further. Its conduction edge passes over up to as many empty levels that are spread over fewer than ten atoms.", "run_times": ["r²SCAN and HSE06 on the channel's crystal in our DFT code (8 atoms): 44 s on 16 vCPUs (Intel Xeon).", "melt, quench and vibrations of the glass with PET-MAD, 6 runs (109 atoms): 1,829 to 2,073 s each on 4 vCPUs (AMD EPYC).", "r²SCAN relaxation of the glass in our DFT code, 6 runs (109 atoms): 206 to 485 s each on 16 vCPUs (AMD EPYC, Intel Xeon).", "levels of the glass in our DFT code, once with HSE06 and twice with dielectric-dependent PBE0, 6 runs (109 atoms): 236 to 750 s each on 16 vCPUs (AMD EPYC, Intel Xeon).", "melt and quench of the insulator on the channel with PET-MAD, 10 runs (239 atoms): 1,208 to 2,000 s each on 16 vCPUs (AMD EPYC).", "r²SCAN relaxation of the stack in our DFT code, 10 runs (239 atoms): 218 to 669 s each on 16 vCPUs (AMD EPYC, Intel Xeon)."]}